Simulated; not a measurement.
{"formula": "SrY3Fe", "space_group": "Pm-3m", "property": "plasma frequency and Fermi velocity", "method": {"name": "r²SCAN", "program": "The DFT code and BoltzTraP2 26.3.1", "known_error": "In our tests on 28 metals, its plasma frequencies missed the measured ones by 13% in the median and were mostly too high, most of all in the magnets Fe and FeSn, at 1.7 and 2.6 times the measured."}, "notes": ["BoltzTraP2 interpolated the bands from 60 irreducible k-points. The sums over the Fermi surface are at 300 K, without spin–orbit coupling. The plasma frequency is Drude's, unscreened. All electrons are taken to have one mean free path λ, which isn't calculated. Correlations that make electrons heavier are left out.", "These are the figures of the magnetic order that is given, and can change much with that order.", "The remaining notes are on the crystal's structure and ground state.", "r²SCAN puts the magnetic metals Cr, Fe and Co too low in energy beside many of their compounds, so one that has been made can seem unstable, most of all where that element is among its competing phases.", "r²SCAN can give a metal moments that are too large, or that the real one lacks, and can choose the wrong order."], "values": {"plasma_frequency_eV": 2.94, "rms_fermi_velocity_1e5_m_per_s": 3.85, "resistivity_times_mean_free_path_1e-16_ohm_m2": 22.6, "spin_polarisation_of_current_percent": 20}, "structure": {"cell": {"a": 5.468}, "sites": [["Sr", "1a", 0, 0, 0], ["Y", "3c", 0, 0.5, 0.5], ["Fe", "1b", 0.5, 0.5, 0.5]], "relaxed_in": "r²SCAN", "starting_structure": "a calculated one from the Alexandria database"}, "ground_state": {"method": "r²SCAN", "program": "dft", "energy_above_hull_meV_per_atom": 190, "magnetic_order": "ferrimagnetic"}, "notes_on_the_results": {"notes": ["The mean plasma frequency is 2.28 eV for the majority spin and 1.86 eV for the minority spin, which add in squares. In these sums the two spins have 0.47 and 0.26 states per eV and atom, with root-mean-square velocities of 3.74 and 4.05 × 10⁵ m/s. With one relaxation time, the current's spin polarisation is 20%, in favour of the majority spin."]}, "run_times": {"this_property": ["r²SCAN single point with band energies, 2 runs (5 atoms, 1,024 k-points, spin-polarised): 27 s (bands at 28 k-points) and 33 s (bands at 60 k-points) on 4 vCPUs (Intel Xeon).", "r²SCAN single point with band energies (5 atoms, 1,024 k-points, bands at 320 k-points, spin-polarised): 18 s on 16 vCPUs (AMD EPYC).", "BoltzTraP2, band interpolation and Boltzmann transport, 2 runs (5 atoms, 9 bands): 4 s (28 irreducible k-points) and 4 s (60 irreducible k-points) on 4 vCPUs (AMD EPYC).", "Together these used 9.3 vCPU-minutes."]}}